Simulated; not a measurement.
{"formula": "CaMg2AsN", "space_group": "P4/mmm", "property": "electric field gradients and quadrupole couplings", "method": {"name": "r²SCAN", "program": "dft", "known_error": "In our tests on 74 crystals, 83 quadrupole couplings of various elements lay typically 10% from the measured ones, and within 25% four times in five, though small ones can be far off."}, "notes": ["The gradients are for atoms at rest. Vzz is the tensor's principal value of largest size. A coupling is the size of eQVzz/h, for the isotope's tabulated quadrupole moment Q (Stone, IAEA, INDC(NDS)-0833, 2021)."], "caution": "The crystal's structure or ground state is in some doubt; see the notes after the results.", "values": {"sites": {"Ca": {"Vzz_1e21_V_per_m2": -6.85, "asymmetry": 0.0, "isotope": "43Ca", "quadrupole_coupling_size_MHz": 6.76, "highest_NQR_line_MHz": 1.45}, "Mg": {"Vzz_1e21_V_per_m2": -5.01, "asymmetry": 0.07, "isotope": "25Mg", "quadrupole_coupling_size_MHz": 24.1, "highest_NQR_line_MHz": 7.23}, "As": {"Vzz_1e21_V_per_m2": 13.9, "asymmetry": 0.0, "Vzz_axis": "along c", "isotope": "75As", "quadrupole_coupling_size_MHz": 104, "highest_NQR_line_MHz": 52.2}, "N": {"Vzz_1e21_V_per_m2": -3.93, "asymmetry": 0.0, "isotope": "14N", "quadrupole_coupling_size_MHz": 1.94, "highest_NQR_line_MHz": 1.46}}}, "structure": {"cell": {"a": 4.237, "c": 4.75}, "sites": [["Ca", "1a", 0, 0, 0], ["Mg", "2e", 0, 0.5, 0.5], ["As", "1c", 0.5, 0.5, 0], ["N", "1b", 0, 0, 0.5]], "relaxed_in": "r²SCAN", "starting_structure": "a calculated one from the Alexandria database"}, "ground_state": {"method": "r²SCAN", "program": "dft", "energy_above_hull_meV_per_atom": 92, "magnetic_order": "none"}, "notes_on_the_results": {"notes": ["By Löwdin's projections, As's p orbital along the axis of Vzz holds 1.52 electrons, and the two across it 1.54 each on average. These counts move charge from anions to cations, so they compare only between sites with like neighbours, and to about 0.03 electron. In our tests an imbalance of under 0.2 electron followed the gradient poorly.", "The remaining notes are on the crystal's structure and ground state.", "In r²SCAN, a gap as narrow as this crystal's is often half the real one, or less."]}, "run_times": {"this_property": ["r²SCAN single point with electric field gradients (5 atoms, 490 k-points): 5 s on 4 vCPUs (AMD EPYC).", "r²SCAN single point (5 atoms, 490 k-points): 7 s on 4 vCPUs (AMD EPYC).", "Together these used 48 vCPU-seconds."]}}